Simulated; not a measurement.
{"formula": "Y8AuAs3Te4", "space_group": "R-3m", "property": "magnetic ground state among collinear orders", "method": {"name": "r²SCAN+rVV10", "program": "dft", "known_error": "On metals with no moment on V to Ni or in an f shell in our tests, it told rightly whether a magnet has a net moment or is an antiferromagnet in 4 of 7, gave moments to 7 of 18 that have no magnetic order, and made weak magnets' moments several times too large. Its competing phases and elements may have used any of our builds. Put on one zero, their energies agreed within 0.13 meV per atom in nine of ten, but about one magnetic run in fifty ended in another state."}, "notes": ["The moments are spins alone, and a site's is that within a sphere whose radius is about 0.4 of its atom's shortest bond.", "A label such as Y2 counts that element's sites, in the structure's order.", "The values with spin–orbit coupling rest on a further run, with no atom moved and the spins started along c. All the others leave it out."], "caution": "Some of these results are doubtful; see the notes after them.", "values": {"magnetic_order": "ferromagnetic", "kind_of_order_is_decided_in_this_method": false, "net_moment_μB_per_formula_unit": 0.81, "magnetisation_T": 0.022, "site_moments_μB": {"Y2": 0.04, "Au": 0.05}, "spin_polarisation_at_fermi_level_percent": -50, "with_spin_orbit": {"net_spin_moment_μB_per_formula_unit": 0.67}, "without_it_on_the_same_k_points": {"net_spin_moment_μB_per_formula_unit": 0.69}}, "structure": {"cell": {"a": 8.431, "c": 21.009}, "sites": [["Y", "6c", 0, 0, 0.2608], ["Y", "18h", 0.1669, 0.8331, 0.5929], ["Au", "3a", 0, 0, 0], ["As", "9e", 0.5, 0, 0], ["Te", "3b", 0, 0, 0.5], ["Te", "9d", 0.5, 0, 0.5]], "relaxed_in": "r²SCAN+rVV10", "starting_structure": "a calculated one from the Alexandria database"}, "ground_state": {"method": "r²SCAN+rVV10", "program": "dft", "energy_above_hull_meV_per_atom": 38}, "notes_on_the_results": {"notes": ["The polarisation is averaged over about 0.1 eV, and is negative since it favours the minority spin.", "The magnetic order is undecided, since a rougher run with opposed spins, which are slight within the atomic spheres, ended near or below parallel spins and wasn't followed up. The values are for the lowest of the other states. The pairs that Te bridges at over 140° are Y–Te–Y at 6.24 Å (180°). DFT often gives a metal weak moments that the real one lacks, so this one's may not be real.", "No state is clearly lower than this one, of those found from seven collinear starts. One rougher run, whose opposed spins are slight within the atomic spheres, ended 0.6 meV per magnetic atom below parallel spins, and isn't counted among the other states. The atoms that count as magnetic here are 3/4 of the Y and all of the Au."]}}